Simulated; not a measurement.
{"formula": "Na2LiVF6", "space_group": "P2_1/c", "property": "relaxed structure and formation energy", "method": {"name": "r²SCAN+U (U = 1 eV on V)", "program": "dft", "known_error": "On oxides and halides with a U in our tests, it missed measured formation enthalpies by 0.03 eV per atom and volumes by 1% on average. Its competing phases and elements may have used any of our builds. Put on one zero, their energies agreed within 0.13 meV per atom in nine of ten, but about one magnetic run in fifty ended in another state."}, "notes": ["A learned potential took the relaxation's first steps, and DFT finished it. No distortion of lower symmetry was looked for, except any that an order of spins or orbitals brings, so the crystal may be unstable against one.", "The hull is built from a list of measured and predicted phases of these elements, in the same method. Most of those were relaxed by a learned potential and then loosely by DFT, which in a few left the potential's cell as it was.", "The energies of the metals with a U, and of O₂, F₂ and Cl₂, each have a shift that is fitted to measured formation enthalpies.", "In our tests on fluorides of Cr and Co, the method favoured the metal's higher valence by about 0.2 eV per metal atom, which bears on the energy above the hull.", "A label such as F1 counts that element's sites, in the structure's order.", "The formation energy is relative to bcc Na, bcc Li, V's fitted energy and F₂'s fitted energy.", "In our tests on five chlorides and bromides, the gap in r²SCAN with a U was up to 1.5 eV too narrow. We have tested no fluoride, whose gap may be several eV too narrow.", "r²SCAN+U can choose the wrong magnetic order, or give one to a crystal that really has none."], "caution": "Some of these results are doubtful; see the notes after them.", "structure": {"cell": {"a": 5.306, "b": 5.507, "c": 9.219, "beta": 124.46}, "sites": [["Na", "4e", 0.2289, 0.0598, 0.7476], ["Li", "2a", 0, 0, 0], ["V", "2d", 0.5, 0, 0.5], ["F", "4e", 0.1546, 0.198, 0.4499], ["F", "4e", 0.2546, 0.7105, 0.4463], ["F", "4e", 0.356, 0.0325, 0.2551]], "relaxed_in": "r²SCAN+U (U = 1 eV on V)", "before_relaxation": {"source": "a calculated one from the Alexandria database", "space_group": "P2_1/c", "cell": {"a": 5.421, "b": 5.617, "c": 9.438, "beta": 124.37}, "sites": [["Na", "4e", 0.2294, 0.0568, 0.7472], ["Li", "2a", 0, 0, 0], ["V", "2d", 0.5, 0, 0.5], ["F", "4e", 0.1566, 0.1983, 0.4502], ["F", "4e", 0.2534, 0.7117, 0.4448], ["F", "4e", 0.3584, 0.0338, 0.2566]]}}, "values": {"formation_energy_eV_per_atom": -3.158, "energy_above_hull_meV_per_atom": 3, "band_gap_eV": 1.83, "gap_is_direct": false, "least_direct_gap_eV": 1.86, "density_g_per_cm3": 3.26, "volume_Å3_per_atom": 11.11, "magnetic_order": "ferromagnetic", "kind_of_order_is_decided_in_this_method": false, "net_moment_μB_per_formula_unit": 2.0, "dimensions_of_bonding": 3, "is_polar": false, "nearest_neighbours_Å": {"V–F": 1.94, "Li–F": 2.02, "Na–F": 2.27}, "neighbours": {"Na": "8 F at 2.27 to 2.72 Å [1 more F at 3.13 Å]", "Li": "6 F (2 at 2.02, 2 at 2.03 and 2 at 2.04 Å) [LiF₆ octahedron]", "V": "6 F (4 at 1.94 and 2 at 1.95 Å) [VF₆ octahedron]", "F1": "1 V at 1.95 Å, 1 Li at 2.02 Å and 3 Na (1 at 2.30, 1 at 2.50 and 1 at 2.65 Å)", "F2": "1 V at 1.94 Å, 1 Li at 2.04 Å and 3 Na (1 at 2.30, 1 at 2.49 and 1 at 2.72 Å)", "F3": "1 V at 1.94 Å, 1 Li at 2.03 Å and 2 Na at 2.27 and 2.33 Å"}, "shortest_distances_of_other_pairs_Å": {"Na–Li": 3.07, "Na–V": 3.09, "Na–Na": 3.69, "Li–V": 3.8}, "lowest_mixture_of_other_formulas": [{"formula": "Na3Li3V2F12", "space_group": "Ia-3d", "share_of_atoms": 0.667, "formation_energy_eV_per_atom": -3.178, "structure_is_from": "the Materials Project"}, {"formula": "Na3VF6", "space_group": "P2_1/c", "share_of_atoms": 0.333, "formation_energy_eV_per_atom": -3.127, "structure_is_from": "the Materials Project"}], "energy_above_that_mixture_meV_per_atom": 3}, "notes_on_the_results": {"notes": ["The lowest orders that were compared lie within 1 meV per magnetic atom of each other, so in this method the crystal would order only below about 10 K, if at all, unless other pairs of spins couple more strongly.", "Through its 8 F, Na shares faces with 1 Li and 1 V, edges with 4 Na, 2 Li and 2 V, and corners with 6 Na, 1 Li and 1 V. Through its 6 F, Li shares faces with 2 Na, edges with 4 Na, and corners with 2 Na and 6 V. Through its 6 F, V shares faces with 2 Na, edges with 4 Na, and corners with 2 Na and 6 Li.", "Learned potentials relaxed some other structures of this formula and put them higher, and DFT didn't calculate them, so one may still be lower. The nearest is in space group Fm-3m, and is estimated to lie about 55 meV per atom higher.", "The relaxed crystal is itself among the listed phases, one from Alexandria.", "The magnetic order is undecided, since the lowest states are too close to rank with confidence.", "Occupations of the d shells' natural orbitals, out of 1 for each spin, with U = 1 eV on V: V, majority 0.99 × 2, 0.21, 0.20, 0.11 and minority 0.18 × 2, 0.09, 0.08, 0.07.", "The electrons with a U may settle in several states, and this is the lowest that a search found in this cell.", "The band gap is indirect, from the zone-boundary point k = (0.5, 0.5, −0.5) to the zone-boundary point k = (0.5, 0, 0). Both edges of the gap belong to the majority spin. The least direct gap within one spin lies at the zone-boundary point k = (0.5, 0.5, −0.5). Here k is in the reciprocal axes of the conventional cell."]}, "run_times": {"relaxation_and_ground_state": ["The learned potential PET-OMat, first guess at the structure, which DFT may not use (20 atoms): 12 s on 4 vCPUs (AMD EPYC).", "r²SCAN+U single point, 10 runs (20 atoms): from 19 s (24 k-points, spin-polarised, light settings) to 34 s (36 k-points, spin-polarised) on 4 vCPUs (Intel Xeon), summing to 4.2 min.", "r²SCAN+U single point, 10 runs (spin-polarised): from 11 s (20 atoms, 36 k-points, light settings) to 72 s (40 atoms, 100 k-points) on 16 vCPUs (Intel Xeon), summing to 5.3 min.", "r²SCAN+U search for the lowest filling of the orbitals, 2 runs (20 atoms, 12 k-points, spin-polarised, light settings): 22 s to 2.5 min each on 4 vCPUs (Intel Xeon).", "r²SCAN+U relaxation (20 atoms, 36 k-points, spin-polarised, 6 steps): 22 s on 16 vCPUs (Intel Xeon).", "r²SCAN+U single point with band energies, 2 runs (20 atoms, 200 k-points, spin-polarised): 27 s (bands at 97 k-points) and 27 s (bands at 45 k-points) on 16 vCPUs (Intel Xeon).", "Together these used 2.2 vCPU-hours."]}}